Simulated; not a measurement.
{"formula": "MoPd6Sn", "space_group": "P4/mmm", "property": "Mössbauer parameters", "of": {"nucleus": "119Sn"}, "method": {"name": "r²SCAN", "program": "dft", "known_error": "In our tests its isomer shifts missed 27 measured ones by 0.12 mm/s on average, and its splittings were typically a quarter off, and too large for tin(II)."}, "notes": ["The parameters are for atoms at rest. Velocities are for the γ ray of 23.87 keV. The splitting has the sign of eQVzz, for the excited level's tabulated quadrupole moment Q of −132 mb (Stone, IAEA, INDC(NDS)-0833, 2021).", "The hyperfine field rests on the calculated magnetic order, leaves out its orbital and dipolar parts, and isn't given as a value. At Sb in Pd₂MnSb it was 15% too large (Phys. Rev. C 13, OSTI 7362589).", "The isomer shift is against CaSnO₃ or SnO₂, from the density at the nucleus by a straight line that is fitted to the measured shifts of 27 sites. How well it ranks similar crystals hasn't been tested.", "Spin–orbit coupling is left out, which can move the gradients at and beside Sn. In our tests it moved some heavy elements' by next to nothing, and Bi's in Bi₂Se₃ by over half.", "The gradients are those of the magnetic state, whose order, uneven filling of the orbitals or slight distortion can give a site a gradient or an asymmetry that the structure's symmetry forbids.", "The remaining notes are on the crystal's structure and ground state.", "r²SCAN can give a metal moments that are too large, or that the real one lacks, and can choose the wrong order."], "values": {"sites": {"Sn": {"isomer_shift_mm_per_s": 1.63, "quadrupole_splitting_mm_per_s": 0.07, "Vzz_1e21_V_per_m2": -0.81, "asymmetry": 0, "Vzz_axis": "along c", "contact_hyperfine_field_T": null}}}, "structure": {"cell": {"a": 3.952, "c": 7.948}, "sites": [["Mo", "1a", 0, 0, 0], ["Pd", "1c", 0.5, 0.5, 0], ["Pd", "1d", 0.5, 0.5, 0.5], ["Pd", "4i", 0, 0.5, 0.2406], ["Sn", "1b", 0, 0, 0.5]], "relaxed_in": "r²SCAN", "starting_structure": "a calculated one from the Alexandria database"}, "ground_state": {"method": "r²SCAN", "program": "dft", "energy_above_hull_meV_per_atom": 66, "magnetic_order": "ferromagnetic"}, "notes_on_the_results": {"notes": ["At Sn the calculation gives a contact hyperfine field of −3.3 T, counted as positive along the crystal's net spin moment.", "By Löwdin's projections, Sn's valence shell holds 1.40 s and 2.62 p electrons, of which the p orbital along the axis of Vzz holds 0.90 electrons, and the two across it 0.86 each on average. These counts move charge from anions to cations, so they compare only between sites with like neighbours, and to about 0.03 electron. In our tests an imbalance of under 0.2 electron followed the gradient poorly. In a few test crystals an s electron was worth about +3.6 mm/s of shift, and a p electron −0.4."]}, "run_times": {"this_property": ["r²SCAN single point with electric field gradients, 2 runs (8 atoms, spin-polarised): 39 s (1,536 k-points) and 96 s (3,150 k-points) on 16 vCPUs.", "r²SCAN single point (8 atoms, 784 k-points, spin-polarised): 2.6 min on 4 vCPUs (Intel Xeon).", "Together these used 47 vCPU-minutes."]}}